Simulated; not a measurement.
{"material": "amorphous Zn₅₅Si₃₀Ga₁₅ oxide", "nominal_atomic_percent": {"Ga": 6.32, "O": 57.89, "Si": 12.63, "Zn": 23.16}, "how_its_cells_were_made": "The learned potential PET-MAD-S 1.6 cooled 6 melts of about 97 atoms (starting temperature 3400 to 4000 K) at 76 to 88 K/ps, with its pressure corrected to DFT's, to 45% of their starting temperature, and then to 300 K in a few ps. VASP, in r²SCAN+rVV10 without spin, then relaxed each glass's atoms and volume at 0 K. Springs kept the hot anions from pairing. So fast a quench leaves more disorder than a real glass has, and the composition may really crystallise or unmix.", "cell": "Number 2 of 6. One cell's values scatter about the glass's.", "atoms_in_the_cell": {"Ga": 6, "O": 56, "Si": 12, "Zn": 23}, "structure": {"method": "A learned potential's quench, last relaxed in r²SCAN+rVV10 by our DFT code.", "cubic_cell_side_angstrom": 10.862, "positions_angstrom": {"Ga": [[7.99, 1.26, 6.16], [6.22, 9.96, 5.1], [4.89, 6.07, 10.13], [7.24, 9.74, 7.9], [10.34, 10.0, 6.69], [6.31, 8.23, 10.52]], "O": [[8.83, 4.69, 0.83], [4.25, 4.95, 8.79], [6.89, 9.68, 9.69], [9.92, 2.26, 9.31], [0.11, 2.38, 1.01], [5.03, 1.54, 9.9], [0.66, 4.3, 9.8], [6.69, 7.81, 1.41], [2.21, 4.29, 4.42], [3.66, 10.79, 0.62], [6.15, 5.05, 6.85], [7.92, 10.61, 5.06], [10.81, 7.61, 1.98], [5.39, 4.7, 0.43], [0.43, 10.19, 8.31], [8.5, 8.37, 3.35], [3.59, 10.41, 8.87], [9.75, 6.94, 5.37], [4.77, 3.73, 4.0], [10.5, 7.47, 10.12], [8.06, 1.43, 0.44], [5.93, 8.81, 3.66], [4.42, 7.8, 10.5], [0.37, 5.16, 2.87], [3.83, 6.38, 6.55], [3.96, 0.55, 3.08], [3.37, 10.19, 5.41], [9.71, 0.57, 2.46], [7.42, 10.32, 1.98], [3.01, 1.92, 5.06], [7.74, 3.02, 5.89], [0.41, 2.43, 3.62], [6.7, 5.83, 4.02], [9.84, 0.88, 6.3], [7.1, 3.44, 9.38], [0.86, 2.8, 7.61], [9.59, 4.56, 7.95], [1.77, 6.6, 0.38], [2.56, 8.38, 7.49], [2.32, 1.58, 9.91], [2.8, 3.71, 1.52], [10.58, 4.16, 5.26], [9.5, 9.98, 0.26], [0.13, 9.53, 4.97], [7.3, 0.72, 7.78], [3.87, 3.8, 6.49], [3.82, 6.34, 2.4], [1.52, 9.14, 0.13], [1.49, 0.47, 2.24], [5.92, 9.15, 6.73], [1.24, 6.15, 7.44], [6.64, 6.6, 9.67], [5.47, 0.79, 5.21], [8.97, 9.11, 7.63], [2.79, 9.14, 2.6], [1.85, 7.32, 5.08]], "Si": [[2.95, 10.67, 2.06], [0.25, 1.47, 2.3], [0.65, 7.85, 0.51], [10.66, 3.53, 8.63], [0.67, 4.03, 3.98], [2.33, 7.04, 6.62], [7.17, 8.82, 2.55], [3.96, 0.67, 4.7], [3.67, 0.67, 10.02], [4.58, 5.09, 7.18], [8.66, 0.12, 1.15], [3.49, 3.46, 4.96]], "Zn": [[3.34, 7.89, 1.22], [1.75, 3.11, 0.11], [5.16, 3.4, 9.82], [10.8, 2.42, 5.99], [9.41, 10.06, 3.96], [9.28, 2.94, 0.2], [0.73, 1.14, 8.83], [6.47, 4.16, 4.99], [7.4, 5.06, 10.56], [7.09, 1.39, 9.59], [5.26, 6.86, 3.43], [2.12, 5.44, 1.95], [4.52, 4.31, 2.12], [7.66, 3.98, 7.63], [8.15, 6.76, 4.57], [0.12, 7.45, 4.03], [9.89, 5.91, 1.62], [9.74, 9.21, 9.43], [2.0, 9.26, 9.14], [4.09, 9.59, 7.2], [0.93, 6.13, 9.36], [2.07, 9.17, 4.47], [10.4, 5.64, 6.55]]}}, "density": {"method": "The volume that VASP's r²SCAN+rVV10 gave after the learned potential's quench.", "known_error": "It was 4% from the measured density (root mean square) in 45 oxide glasses and dense films.", "g_per_cm3": 4.09}, "thermal_conductivity": {"method": "Calculated by the harmonic theory of Allen and Feldman, in r²SCAN+rVV10 without spin, by our plane-wave PAW DFT code. That relaxed the cell's atoms again at its volume, to 0.003 eV/Å, and found its force constants by perturbation theory, at 500 eV and Γ. They were interpolated to 4×4×4 wavevectors, with the long-ranged forces of the Born charges. A mode's diffusivity sums its couplings to the others by the heat flux, and we gave that sum's delta function a Gaussian's standard deviation of 1.2 meV, which is four spacings of the lower half of the modes. The modes have Bose–Einstein statistics, and the structure is frozen at every temperature. Anharmonicity, the long free paths of sound waves, any electrons' heat and a film's interfaces are left out.", "known_error": "It usually reads low, and it failed its check on films. For about 55 bulk oxide glasses at room temperature, it gave a median 0.8 of the measured value, and 0.65 to 1.1 for eight in ten. About a quarter of those were measured as diffusivities, which we multiplied by our own heat capacities. For 19 oxide and nitride films the median was 0.8 too, but that range was 0.5 to 1.6, and it predicted the changes between one laboratory's films no better than assuming none. In–Zn and In–Ga–Zn oxides read 0.45 to 0.75, and no oxide of Hf or Zr could be checked. Other temperatures are nearly unchecked, and the cold values can be much lower still, as Si₃N₄'s was at 100 K.", "at_300_k_w_per_m_k": 0.608, "along_x_y_and_z_at_300_k_w_per_m_k": [0.572, 0.571, 0.681], "by_temperature_w_per_m_k": {"100 K": 0.382, "150 K": 0.477, "200 K": 0.537, "250 K": 0.578, "300 K": 0.608, "400 K": 0.646, "500 K": 0.668, "600 K": 0.682}}, "dielectric_response": {"method": "Perturbation theory in r²SCAN+rVV10 by our DFT code, on a shifted 2×2×2 mesh, with the ions' part from the harmonic modes at Γ. One soft mode can dominate that part in a cell.", "known_error": "These weren't themselves checked against measurements. In 356 oxide cells both constants were a median 2% above those of a method in VASP, whose static constant erred by about 25% against measured oxides. That one was 1.6 to 1.8 times too high for five of nine films with much La or Zr, and only 0.4 to 0.6 of the four highest measured constants, those of Nb₂O₅, SrTa₂O₆, LaLuO₃ and a bismuth borate.", "electronic_dielectric_constant": 3.04, "static_dielectric_constant": 9.63, "mean_born_charges_e": {"Ga": 2.64, "O": -1.8, "Si": 3.19, "Zn": 2.02}}, "run_times": ["r²SCAN+rVV10 relaxation, perturbation theory with a field and Allen–Feldman sums in our DFT code (97 atoms): 506 s on 16 vCPUs (AMD EPYC)."]}